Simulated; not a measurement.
{"title": "The residual resistivity of TiSi2 (C54) with W on sites of Ti, 6.2 for each 100 of all its sites, which is 19% of its Ti sites", "composition, at.%": {"Ti": 27.1, "Si": 66.7, "W": 6.2}, "the perfect crystal": "TiSi2 (C54), Fddd (70)", "series": ["The residual resistivity of TiSi2 (C54) with W on sites of Ti", "The residual resistivity of TiSi2 (C54) with defects, about 6 for each 100 of all the crystal's sites", "The residual resistivity of silicides with W on sites of the other element, about 6 for each 100 of all the crystal's sites"], "method": "The Kubo–Greenwood formula, summed by our own script on the levels and velocities of plane-wave PAW DFT in VASP 6.6.1, in r²SCAN, PBEsol and LDA, all on structures that PBEsol relaxed at 400 eV on 2×2×2 k-points. Each method has one self-consistent run on each cell, on 8 other inequivalent k-points, at 400 eV, with a Gaussian smearing of 0.1 eV and the PBE PAW datasets Si, Ti_pv and W. The runs have no spin, and no moments were tried. A periodic cell conducts perfectly by itself, so each one's conductivity, as a mean over directions, was summed with an added scattering rate η of 0.1 to 0.5 eV (a Lorentzian's half width), and fitted to 1/(ρ + aη) + cη. The result is the cells' mean ρ, and the extrapolation is our own. The atoms are at rest, so it leaves out phonons, as well as grain boundaries, surfaces, spin–orbit coupling and localisation beyond the cell.", "structures found by": "Three supercells of different shapes each had 70 Ti and 140 Si sites. In each, 13 random Ti atoms were replaced by W. Each cell was shaken and relaxed on the learned potential PET-MAD, and PBEsol then relaxed its atoms and its cell. The disorder is frozen in, and wasn't annealed. We didn't calculate whether the crystal would hold so much, or would hold it in this form, so a real film may instead have other defects, clusters or a second phase.", "our tests": "We compared about 680 of our results with about 3 defects for each 100 sites, in PBEsol, with the dilute limit by another method and program, which they needn't match exactly. In hosts with ample carriers, about 530 defects with no spin gave a median of 0.99 times that limit, with four fifths between 0.78 and 1.22 times, and all between 0.3 and 2.5. Another 70 weak scatterers, whose limit is under 5 µΩ·cm, gave 0.8 to 2.3 times, and 34 that were run with spin 0.2 to 1.9. In semimetals and other hosts with few carriers, 46 gave 0.1 to 3.3 times. That leaves out the cases that we call unresolved and ten whose guests lay in another place, and no larger amount was compared. The functionals share these errors, so their spread is no bound on them.", "lab check": "This method narrowly passed its lab check on crystals. r²SCAN (or PBEsol, for three with moments) was off by a factor of 1.32 on average, where our limit for passing is 1.35, against the measured residual resistivities of 21 crystals with 2 to 26% of vacancies or solutes. It gave 0.6 to 1.3 times the measured value, but 3.5 times for one nitride whose perfect crystal is unstable. It put in the right order all ten pairs that differ only in amount, and whose measured values differ by over 20%. None had interstitials or exchanged atoms, and none was of NiAl, TiN, Ru, Mo, Rh or Ir.", "doubts": ["Some of these results are doubtful; see the notes after them."], "results": {"r²SCAN": {"the residual resistivity, in µΩ·cm": 36.6, "the same from each cell alone, µΩ·cm": [39.3, 31.9, 38.6], "the same from η of 0.2 to 0.6 eV, µΩ·cm": 46.0, "the same for the perfect crystal, which should give zero, µΩ·cm": 1.1, "states at the Fermi level, per eV and atom": 0.22, "the perfect crystal's states there": 0.36}, "PBEsol": {"the residual resistivity, in µΩ·cm": 35.5, "the same from each cell alone, µΩ·cm": [37.9, 30.4, 38.3], "the same from η of 0.2 to 0.6 eV, µΩ·cm": 45.5, "the same for the perfect crystal, which should give zero, µΩ·cm": 1.4, "states at the Fermi level, per eV and atom": 0.23, "the perfect crystal's states there": 0.39}, "LDA": {"the residual resistivity, in µΩ·cm": 35.5, "the same from each cell alone, µΩ·cm": [37.9, 30.2, 38.3], "the same from η of 0.2 to 0.6 eV, µΩ·cm": 45.6, "the same for the perfect crystal, which should give zero, µΩ·cm": 1.4, "states at the Fermi level, per eV and atom": 0.23, "the perfect crystal's states there": 0.4}}, "the methods' range, as % of their mean": 3, "the resistivity over the number of defects for each 100 of all the sites, µΩ·cm": {"r²SCAN": 5.9, "PBEsol": 5.7, "LDA": 5.7}, "each element's rough share of the states at the Fermi level within the atoms' spheres, in r²SCAN, %": {"Ti": 67, "Si": 17, "W": 16}, "the relaxed cells, in PBEsol": {"density, g/cm³": 5.24, "the perfect crystal's density, g/cm³": 4.18, "swelling over the perfect crystal with as many sites, % by volume (unsure by 0.5 points or more)": -0.9, "the largest principal strain of any cell against the perfect crystal, at equal volumes, % (unsure by up to 2 points)": 0.3, "rms move of the atoms from their sites, Å": 0.02, "shortest and typical distance from an atom of the first element to the nearest of the second, Å": {"W–W": [3.17, 4.16], "W–Ti": [3.14, 3.16], "W–Si": [2.53, 2.54], "Ti–Ti": [3.14, 3.16], "Ti–Si": [2.51, 2.52], "Si–Si": [2.48, 2.5]}}, "the first cell": {"vectors, Å": [[-4.727, -12.235, 4.252], [4.729, 4.072, 12.741], [-11.822, 8.155, 4.243]], "atoms, Å": [["Si", -15.36, -3.37, 10.63], ["Si", -3.55, -8.91, 6.37], ["Si", -14.18, -2.76, 12.74], ["Si", -2.35, -5.4, 8.49], ["Si", -3.53, -3.35, 6.36], ["Si", -3.56, -0.71, 6.36], ["Si", -2.36, -2.75, 8.5], ["Si", -2.36, 2.77, 8.51], ["Si", -1.18, 0.7, 6.39], ["Si", -1.18, 3.34, 6.36], ["Si", -0.02, 1.32, 8.51], ["Si", -4.74, -5.41, 12.75], ["Si", -3.54, -7.37, 10.62], ["Si", -3.55, -4.86, 10.61], ["Si", -2.36, -6.84, 12.74], ["Si", -2.37, -1.34, 12.73], ["Si", -1.17, -3.33, 10.62], ["Si", -1.19, -0.72, 10.62], ["Si", 0.0, -2.74, 12.74], ["Si", -0.02, 2.77, 12.74], ["Si", 1.16, 0.71, 10.63], ["Si", 1.19, 3.33, 10.62], ["Si", 2.37, 1.3, 12.75], ["Si", -2.35, -5.41, 17.0], ["Si", -1.19, -7.41, 14.88], ["Si", -1.16, -4.82, 14.88], ["Si", -4.72, -10.92, 4.26], ["Si", -4.72, -5.4, 4.25], ["Si", 1.17, -3.34, 14.87], ["Si", 1.19, -0.71, 14.87], ["Si", -2.36, -6.83, 4.24], ["Si", -2.35, -1.3, 4.24], ["Si", -1.18, -3.36, 2.13], ["Si", -1.17, -0.7, 2.12], ["Si", -11.82, 5.42, 8.5], ["Si", -4.72, -9.51, 8.51], ["Si", -5.92, 0.74, 6.36], ["Si", -5.93, 3.37, 6.38], ["Si", -4.74, 1.31, 8.51], ["Si", -9.47, -5.41, 12.75], ["Si", -3.55, 4.78, 6.37], ["Si", -8.26, -4.82, 10.62], ["Si", -2.38, 5.4, 8.49], ["Si", -7.1, -1.33, 12.74], ["Si", -5.93, -3.34, 10.62], ["Si", -5.9, -0.75, 10.62], ["Si", -4.73, -2.76, 12.73], ["Si", -4.75, 2.78, 12.75], ["Si", -3.55, 0.71, 10.62], ["Si", -3.55, 3.37, 10.63], ["Si", -2.35, 1.3, 12.75], ["Si", -2.37, 6.83, 12.75], ["Si", -1.19, 4.83, 10.62], ["Si", -5.91, -4.79, 14.88], ["Si", 0.01, 5.41, 12.74], ["Si", -4.71, -1.34, 16.99], ["Si", -3.55, -3.35, 14.87], ["Si", -3.54, -0.73, 14.87], ["Si", -2.34, -2.76, 16.98], ["Si", -7.08, -1.3, 4.24], ["Si", -1.19, 0.7, 14.87], ["Si", -1.19, 3.38, 14.86], ["Si", -4.75, -2.79, 4.25], ["Si", -4.74, 2.77, 4.25], ["Si", -3.54, 0.72, 2.12], ["Si", -8.27, -8.86, 6.38], ["Si", -2.36, 1.29, 4.26], ["Si", -7.09, -5.42, 8.49], ["Si", -5.89, -7.45, 6.36], ["Si", -5.92, -4.83, 6.36], ["Si", -4.73, -6.83, 8.48], ["Si", -4.72, -1.33, 8.49], ["Si", -8.29, 4.79, 6.37], ["Si", -13.0, -4.8, 10.62], ["Si", -7.08, 5.38, 8.5], ["Si", -11.81, -1.33, 12.73], ["Si", -10.65, -3.35, 10.62], ["Si", -10.62, -0.75, 10.62], ["Si", -9.44, -2.77, 12.74], ["Si", -9.45, 2.76, 12.75], ["Si", -8.29, 0.73, 10.62], ["Si", -8.27, 3.37, 10.63], ["Si", -7.09, 1.32, 12.74], ["Si", -7.08, 6.85, 12.74], ["Si", -5.9, 4.79, 10.63], ["Si", -5.9, 7.45, 10.61], ["Si", -4.73, 5.41, 12.74], ["Si", -9.45, -1.35, 16.98], ["Si", -8.27, -3.38, 14.86], ["Si", -8.28, -0.72, 14.86], ["Si", -7.09, -2.76, 16.98], ["Si", -7.07, 2.74, 16.98], ["Si", -5.92, 0.69, 14.85], ["Si", -5.92, 3.37, 14.87], ["Si", -4.74, 1.27, 16.98], ["Si", -9.46, 2.77, 4.24], ["Si", -3.56, 4.79, 14.86], ["Si", -3.55, 7.47, 14.86], ["Si", -7.11, 1.34, 4.25], ["Si", -11.83, -5.43, 8.5], ["Si", -10.64, -7.44, 6.37], ["Si", -10.65, -4.82, 6.36], ["Si", -9.45, -6.84, 8.49], ["Si", -9.46, -1.34, 8.49], ["Si", -8.25, -3.34, 6.35], ["Si", -8.3, -0.75, 6.36], ["Si", -7.09, -2.75, 8.48], ["Si", -7.09, 2.75, 8.49], ["Si", -13.0, 0.77, 10.61], ["Si", -1.18, -4.8, 6.37], ["Si", -11.81, 1.32, 12.74], ["Si", 0.0, -1.34, 8.5], ["Si", -10.65, 4.77, 10.62], ["Si", -10.65, 7.44, 10.62], ["Si", -9.48, 5.37, 12.74], ["Si", 2.36, 2.74, 8.49], ["Si", -8.28, 8.86, 10.61], ["Si", -13.01, -0.78, 14.86], ["Si", -7.09, 9.47, 12.75], ["Si", 0.01, -5.41, 12.75], ["Si", -10.63, 0.73, 14.86], ["Si", -10.66, 3.33, 14.86], ["Si", -9.45, 1.32, 16.99], ["Si", -9.47, 6.84, 16.98], ["Si", -8.27, 4.82, 14.87], ["Si", -8.29, 7.44, 14.86], ["Si", -7.09, 5.42, 16.99], ["Si", -7.1, 10.9, 16.98], ["Si", -5.92, 8.87, 14.87], ["Si", -10.63, -0.74, 19.11], ["Si", -9.46, 5.4, 4.24], ["Si", -14.18, -1.33, 8.5], ["Si", -8.27, 0.7, 19.11], ["Si", -13.0, -0.78, 6.37], ["Si", -11.82, -2.76, 8.48], ["Si", -11.82, 2.75, 8.49], ["Si", -10.63, 0.75, 6.37], ["Si", -10.64, 3.37, 6.36], ["Si", -9.46, 1.34, 8.49], ["Si", -9.47, 6.84, 8.49], ["Ti", -1.19, -6.11, 10.62], ["Ti", -1.19, 2.04, 10.62], ["Ti", -2.39, -0.01, 8.5], ["Ti", -3.53, -6.12, 14.87], ["Ti", -1.17, -2.04, 14.85], ["Ti", -0.01, -0.01, 12.75], ["Ti", -5.9, -10.19, 6.39], ["Ti", 2.36, 4.07, 12.74], ["Ti", -3.53, -6.13, 6.37], ["Ti", -4.7, -8.16, 4.25], ["Ti", -1.2, -2.05, 6.38], ["Ti", -2.36, -4.08, 4.25], ["Ti", 1.18, 2.03, 6.38], ["Ti", 0.0, 0.0, 4.26], ["Ti", -3.54, 6.11, 10.61], ["Ti", -4.73, 4.07, 8.5], ["Ti", -5.9, -2.05, 14.86], ["Ti", -7.08, -4.1, 12.74], ["Ti", -4.72, -0.01, 12.74], ["Ti", -1.18, 6.1, 14.87], ["Ti", -2.37, 4.06, 12.74], ["Ti", -8.26, -6.12, 6.37], ["Ti", -4.71, -4.09, 16.99], ["Ti", -5.92, -2.04, 6.36], ["Ti", -7.08, -4.08, 4.24], ["Ti", -4.73, 0.0, 4.24], ["Ti", -5.89, -6.12, 10.61], ["Ti", -7.08, -8.15, 8.5], ["Ti", -3.56, -2.03, 10.61], ["Ti", -10.66, -2.04, 14.86], ["Ti", -11.82, -4.09, 12.74], ["Ti", -8.28, 2.03, 14.87], ["Ti", -9.46, 0.0, 12.74], ["Ti", -5.92, 6.11, 14.87], ["Ti", -7.1, 4.07, 12.75], ["Ti", -8.27, -2.03, 19.11], ["Ti", -4.74, 8.15, 12.73], ["Ti", -10.63, -2.03, 6.36], ["Ti", -7.09, 0.0, 16.98], ["Ti", -8.28, 2.03, 6.38], ["Ti", -4.73, 4.07, 16.99], ["Ti", -5.9, 6.11, 6.37], ["Ti", -7.09, 4.08, 4.25], ["Ti", -8.27, -2.04, 10.6], ["Ti", -5.92, 2.04, 10.62], ["Ti", 1.17, -2.04, 10.62], ["Ti", -0.01, -4.08, 8.5], ["Ti", -8.29, 10.21, 14.86], ["Ti", -9.47, 8.16, 12.74], ["Ti", -10.63, 2.05, 19.12], ["Ti", -13.01, 2.06, 6.37], ["Ti", -10.65, 6.11, 6.37], ["Ti", -7.11, 8.15, 16.99], ["Ti", -12.99, -2.06, 10.61], ["Ti", -14.18, -4.07, 8.5], ["Ti", -10.64, 2.03, 10.62], ["Ti", -9.45, 4.07, 8.5], ["W", -2.36, -8.16, 8.5], ["W", 0.0, 4.07, 8.48], ["W", -2.36, -4.1, 12.74], ["W", -3.56, -2.03, 2.13], ["W", -3.54, 2.04, 14.86], ["W", -3.55, 2.04, 6.39], ["W", -4.73, -4.08, 8.49], ["W", -9.44, -4.08, 8.49], ["W", -7.1, -0.01, 8.49], ["W", -11.84, 0.01, 16.98], ["W", -9.47, 4.07, 16.99], ["W", -11.81, -0.01, 8.49], ["W", -8.28, 6.11, 10.62]]}, "notes_on_the_results": {"doubts": ["In r²SCAN, PBEsol and LDA a higher range of η moves the value by over 20%."]}, "run_times": ["relaxations with the learned potential PET-MAD, and not DFT, 4 runs (210 atoms): 14 to 34 s each on 4 vCPUs (AMD EPYC, Intel Xeon).", "PBEsol relaxation, in VASP, 4 runs (210 atoms): 601 to 2,084 s each on 32 vCPUs (AMD EPYC, Intel Xeon).", "r²SCAN single point with optical matrix elements, in VASP, 6 runs (210 atoms): 1,804 to 2,865 s each on 32 vCPUs (AMD EPYC, Intel Xeon).", "PBEsol single point with optical matrix elements, in VASP, 6 runs (210 atoms): 1,251 to 2,320 s each on 32 vCPUs (AMD EPYC).", "LDA single point with optical matrix elements, in VASP, 6 runs (210 atoms): 875 to 2,577 s each on 32 vCPUs (AMD EPYC, Intel Xeon)."]}